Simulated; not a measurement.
{"formula": "HfCoPd2", "space_group": "P4/mmm", "property": "electric field gradients and quadrupole couplings", "method": {"name": "r²SCAN", "program": "our DFT code", "known_error": "In our tests on 74 crystals, none a known magnet or with a U, 83 quadrupole couplings lay typically 10% from the measured ones, but small ones can be far off, and in four salts with nearly degenerate d orbitals Fe's Mössbauer splittings were mostly 1.6 to 3 times too large."}, "notes": ["The gradients are for atoms at rest. Vzz is the tensor's principal value of largest size. A coupling is the size of eQVzz/h, for the isotope's tabulated quadrupole moment Q (Stone, IAEA, INDC(NDS)-0833, 2021).", "Spin–orbit coupling is left out, which can move the gradients at and beside Hf. In our tests it moved some heavy elements' by next to nothing, and Bi's in Bi₂Se₃ by over half.", "The gradient at Pd is what is left of large parts that cancel. In our repeats of gradients over 0.3 × 10²¹ V/m² that passed our other checks, our DFT code's and VASP's sizes differed by over a quarter at 3 of 36 sites of Pd and 12 of 55 of Pt.", "The remaining notes are on the crystal's structure and ground state.", "r²SCAN puts the magnetic metals Cr, Fe and Co too low in energy beside many of their compounds, so one that has been made can seem unstable, most of all where that element is among its competing phases.", "r²SCAN can give a metal moments that are too large, or that the real one lacks, and can choose the wrong order."], "caution": "Some of these results are doubtful; see the notes after them.", "values": {"sites": {"Hf": {"Vzz_1e21_V_per_m2": -1.31, "asymmetry": 0.0, "isotope": "177Hf", "quadrupole_coupling_size_MHz": 107, "highest_NQR_line_MHz": 22.9}, "Co": {"Vzz_1e21_V_per_m2": 0.73, "asymmetry": 0.0, "Vzz_axis": "along c", "isotope": "59Co", "quadrupole_coupling_size_MHz": 7.42, "highest_NQR_line_MHz": 1.59}, "Pd": {"Vzz_1e21_V_per_m2": -5.88, "asymmetry": 0.1, "isotope": "105Pd", "quadrupole_coupling_size_MHz": 93.8, "highest_NQR_line_MHz": 28.1}}}, "structure": {"cell": {"a": 3.882, "c": 3.953}, "sites": [["Hf", "1a", 0, 0, 0], ["Co", "1c", 0.5, 0.5, 0], ["Pd", "2e", 0, 0.5, 0.5]], "relaxed_in": "r²SCAN", "starting_structure": "a calculated one from the Alexandria database"}, "ground_state": {"method": "r²SCAN", "program": "our DFT code", "energy_above_hull_meV_per_atom": 134, "magnetic_order": "antiferromagnetic", "kind_of_order_is_decided_in_this_method": false}, "notes_on_the_results": {"notes": ["At Co, a coarser mesh of k-points changes the gradient by 16%.", "By Löwdin's projections, Co's d orbitals hold 7.85 electrons, and dxy + dx²−y² − (dxz + dyz)/2 − dz² is +0.14, with z along the axis of Vzz. These counts move charge from anions to cations, so they compare only between sites with like neighbours, and to about 0.03 electron. A positive imbalance makes Vzz more positive, but uneven p orbitals, which aren't counted, often outweigh it.", "At Hf and Pd, a coarser mesh of k-points may change the gradient by up to a quarter, or by 0.04 × 10²¹ V/m² where it is small.", "The gradients are those of the magnetic state, whose order, uneven filling of the orbitals or slight distortion can give a site a gradient or an asymmetry that the structure's symmetry forbids. Where it makes a site's atoms differ, the largest is given. Vzz runs from −5.88 to −5.21 at Pd. An NQR line leaves out the hyperfine field of that order, which would split it.", "The remaining notes are on the crystal's structure and ground state.", "The magnetic order is undecided, since the lowest states are too close to rank with confidence."]}, "run_times": {"this_property": ["Our DFT code, r²SCAN single point with electric field gradients, 2 runs (16 atoms, spin-polarised): 62 s (768 k-points) and 68 s (392 k-points) on 16 vCPUs (Intel Xeon).", "Our DFT code, r²SCAN single point (16 atoms, 864 k-points, spin-polarised): 38 s on 16 vCPUs (AMD EPYC).", "Together these used 45 vCPU-minutes."]}}